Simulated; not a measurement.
{"formula": "CoP3", "space_group": "Im-3", "property": "point defect", "of": {"defect": "P vacancy"}, "method": {"name": "r²SCAN supercell at one k-point, searched from several starting structures in PBEsol, corrected for its size, and set against HSE06's band edges", "program": "VASP 6.6.1, with our DFT code for the band edges and the permittivity, and pydefect 0.10.1 for the correction", "known_error": "This sort of defect wasn't checked systematically, but donors' levels deeper than 0.1 eV were 0.4 eV from measured ones on average, and anion vacancies' 0.6 eV; formation energies were 0.5 eV off for Schottky and Frenkel pairs, nearly all in halides, and a like calculation of neutral oxygen vacancies was 0.8 eV off; those tests had no host whose gap r²SCAN closes."}, "notes": ["Charges from +3 to −3 were calculated, in a supercell of 64 atoms whose images lie 10.9 Å apart. There, at one mean-value k-point, away from Γ, VASP relaxed 22 defect structures with PBEsol, and then, with r²SCAN, the best at each charge that the defect held. A relaxation stops, often at its first step in the second functional, once it is predicted to gain under 4 meV more in the first or 8 meV in the second, and that gain is counted. One that runs out of steps may have up to 50 meV left. The size correction (after Kumagai and Oba) uses a static permittivity of 16.8, from our DFT code's perturbation theory with r²SCAN. That functional gives this crystal next to no gap, so the permittivity is a rough one, from a coarse k-mesh that avoids the points of high symmetry, and with the response to a field in HSE06."], "caution": "Some of these results are doubtful; see the notes after them.", "values": {"host_band_gap_eV": 0.19, "stable_charges": [-1, -2], "further_charges_may_be_stable": true, "transition_levels": [{"charges": "-1/-2", "above_valence_band_eV": null, "below_conduction_band_eV": null}], "formation_energy_with_fermi_level_at_valence_band_top_eV": {"-1": null, "-2": 2.75, "-3": 3.35}, "formation_energy_with_fermi_level_in_mid_gap_eV": 2.56, "growth_for_these_energies": {"favours_the_defect": "most", "chemical_potentials_from_elements_at_0_K_eV": {"P": -0.49}, "in_equilibrium_with": ["solid CoP₂ from the Materials Project"]}, "opposite_growth": {"chemical_potentials_from_elements_at_0_K_eV": {"P": 0.0}, "in_equilibrium_with": ["elemental P"], "adds_to_formation_energy_eV": 0.49}}, "structure": {"cell": {"a": 7.69}, "sites": [["Co", "8c", 0.25, 0.25, 0.25], ["P", "24g", 0, 0.1455, 0.3478]], "relaxed_in": "r²SCAN", "starting_structure": "a measured one from the Crystallography Open Database"}, "ground_state": {"method": "r²SCAN", "program": "our DFT code", "energy_above_hull_meV_per_atom": 0, "magnetic_order": "none"}, "notes_on_the_results": {"notes": ["Aligned by the mean electrostatic potential, HSE06's valence-band top lies 0.15 eV below r²SCAN's, and its conduction-band bottom 0.14 eV above r²SCAN's, whose bands overlap by 0.10 eV with the supercell's settings. Since its bands meet or nearly do, r²SCAN's edges needn't be the same states as HSE06's, so whatever rests on them is rough. Unless it is said below, a deep level stays put while those edges move, so its depth changes by that edge's shift.", "The level (−1/−2) isn't given: a further hole may well be held like the one before it, but this method can't show how deeply. It isn't known whether the defect can turn positive.", "At a charge of −2, with three unpaired electrons and 62% of the atoms' spin on two Co and one P, its 2 nearest Co (at first 2.22 Å away) move about 0.1 Å outwards, and its 2 nearest P (at first 2.24 to 2.34 Å away) move by up to 0.3 Å outwards and 0.2 Å inwards.", "The spin isn't settled, since with one unpaired electron the charge of −2 lies only about 0.01 eV higher than with three.", "These further numbers aren't settled. By r²SCAN's own states, at +2, +1, 0, −1, −2 and −3, (0/−1) lies 0.25 eV inside the valence band, and (−1/−2) lies 0.10 eV inside the valence band.", "Whether a charge more positive than −1 is stable isn't known, since that turns on an energy that this method can't give.", "These numbers aren't settled, and are only for information. With the Fermi level at the valence-band top, the formation energy came out at 5.21 eV at a charge of +2, 3.73 eV at +1, 2.71 eV or less at 0 and 2.72 eV or less at −1. A bound isn't a run's energy, but that of the next charge with a weakly bound carrier added.", "At a charge of −3, where it isn't stable, the last carriers may be the band's own, which only so small a cell holds near the defect. Each charge's spin was chosen at a k-point that splits degenerate levels, and in PBEsol unless another came close there, so a higher one may be the true one. HSE06 may make the gap of a non-magnetic compound of Co far too wide, as it does pyrite's by over 1 eV, so levels may lie nearer one edge or both than is given. The edges' error also passes into the formation energies of charged states, and of those with a shallow or localised carrier.", "The remaining notes are on the crystal's structure and ground state.", "The ground state's bands, in r²SCAN, touch or overlap only slightly, and that functional can close a real gap."]}, "run_times": {"this_property": ["Our DFT code, r²SCAN single point (16 atoms, 4×4×4 k-mesh): 7 s on 4 vCPUs (AMD EPYC).", "Our DFT code, HSE06 single point with band energies, 2 runs (16 atoms, 4×4×4 k-mesh): 35 s (bands at 1 k-point) and 47 s (bands at 2 k-points) on 16 vCPUs (AMD EPYC).", "Our DFT code, r²SCAN single point with band energies (16 atoms, 5×5×5 k-mesh, bands at 4 k-points): 6 s on 4 vCPUs (AMD EPYC).", "Our DFT code, r²SCAN DFPT permittivity and Born charges with their ground state (16 atoms, 32 k-points): 5.9 min on 4 vCPUs (AMD EPYC).", "Our DFT code, HSE06 DFPT permittivity and Born charges with their ground state (16 atoms, 32 k-points): 19 min on 16 vCPUs (AMD EPYC).", "Our DFT code, r²SCAN DFPT Γ-point phonons with their ground state (16 atoms, 32 k-points): 17 min on 16 vCPUs (AMD EPYC).", "pydefect, finite-size charge corrections, 26 runs: 2 to 3 s each on 4 vCPUs (AMD EPYC), summing to 69 s.", "Its runs, timed or not, include those on the perfect crystal, and any on an element, but not those behind its hull of competing phases."]}}